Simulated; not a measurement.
{"formula": "Tl2BiP2S7", "space_group": "C2/c", "property": "the gap and the moments in a hybrid functional", "method": {"name": "a hybrid functional, starting from the crystal as relaxed in r²SCAN+rVV10", "program": "dft", "settings": {"hybrid": "PBE0"}, "run_in": "PBE0", "as_run": ["The DFT code calculated the crystal as relaxed in r²SCAN+rVV10, with no atom moved, in PBE0, which has 25% exact exchange at every range, with the rest of exchange and correlation from PBE."], "in_general": "Bands and any moments are made self-consistent in the hybrid from the ground state's magnetic order, with atoms held and without spin–orbit coupling. The less a crystal screens, the more exact exchange it needs. In our tests against 125 nonmagnetic solids' measured gaps, HSE06 was mostly nearer where PBE0 gave under 5 eV, which averaged 0.5 too wide. PBE0 was nearer above. Beyond 6.5 eV both fell short. The DFT code gives the levels and the moments, and our own scripts find the band edges among them.", "caveats": ["Spin–orbit coupling, which is left out, may narrow this gap. In our tests on 266 insulators with bismuth, pooled over methods from PBE and r²SCAN to hybrids and G₀W₀, it took 0.45 eV off the gap in the median, and up to 1.7."]}, "notes": ["The DFT code calculated the crystal as relaxed in r²SCAN+rVV10, with no atom moved, in PBE0, which has 25% exact exchange at every range, with the rest of exchange and correlation from PBE."], "values": {"band_gap_by_PBE0_in_eV": 3.45}, "structure": {"cell": {"a": 23.042, "b": 6.69, "c": 18.422, "beta": 121.01}, "sites": [["Tl", "8f", 0.0095, 0.0288, 0.3831], ["Tl", "8f", 0.1799, 0.4966, 0.5258], ["Bi", "8f", 0.1616, 0.4525, 0.7452], ["P", "8f", 0.049, 0.4773, 0.811], ["P", "8f", 0.163, 0.0065, 0.1351], ["S", "8f", 0.0256, 0.48, 0.9006], ["S", "8f", 0.098, 0.2237, 0.8095], ["S", "8f", 0.0986, 0.2301, 0.5842], ["S", "8f", 0.1013, 0.2804, 0.308], ["S", "8f", 0.1051, 0.257, 0.1005], ["S", "8f", 0.218, 0.032, 0.765], ["S", "8f", 0.2288, 0.0124, 0.0911]], "relaxed_in": "r²SCAN+rVV10", "starting_structure": "a measured one from the Crystallography Open Database"}, "notes_on_the_results": {"notes": ["Band gap (PBE0): 3.45 eV, indirect, from a point near k = (0, 0.33, 0) to a point near k = (0.41, 0, −0.46). The least direct gap is 3.56 eV, at Γ. Spin–orbit coupling, which is left out, may narrow this gap. In our tests on 266 insulators with bismuth, pooled over methods from PBE and r²SCAN to hybrids and G₀W₀, it took 0.45 eV off the gap in the median, and up to 1.7. r²SCAN+rVV10's own gap is 2.29 eV, and its least direct gap is 2.40 eV. Here k is in the reciprocal axes of the conventional cell."]}, "run_times": {"this_calculation": ["PBE0 single point with band energies (48 atoms, 5 k-points, bands at 10 k-points): 91 s on 32 vCPUs (AMD EPYC)."]}}